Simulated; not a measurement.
{"formula": "PuIn3", "space_group": "Pm-3m", "property": "Bader charges", "method": {"name": "r²SCAN, with Bader's analysis of the density", "program": "our DFT code", "known_error": "In our tests on over 100 crystals, our DFT code's and VASP's mean charges of an element differed by 0.01 e in the median, and by about 0.3 e at most, in perchlorates, where our DFT code's match a calculation with all the electrons."}, "notes": ["Sites are numbered by element in the order of the structure's list, and are given only where an element's atoms differ by 0.05 e or more.", "A range is over the atoms of one site, which the magnetic order or its distortion makes unlike.", "A Bader charge is not an oxidation state: in a salt it's usually smaller, and in an alloy it also counts how the atoms share the space.", "Our own script averages the atoms' charges, and gives any maximum of the density on a bond between two like atoms of a non-metal or metalloid to those atoms.", "Electrons between the atoms, as in an electride, count as an atom's unless the density has a maximum there.", "The values leave out spin–orbit coupling.", "The remaining notes are on the crystal's structure and ground state.", "A partly filled 5f shell has several states in r²SCAN, and a calculation can end in one that is up to 0.1 eV per atom above the lowest, with another gap and another ranking of the magnetic orders. In our tests, r²SCAN's volumes for metals with moments on plutonium ran from 6% too small to 10% too large.", "The ground state's moments on plutonium are the spins alone, without the orbital moments that spin–orbit coupling brings. The real moments on plutonium, and their order, may be quite different, and in many such metals they vanish.", "DFT can miss strong correlation in the 5f bands of plutonium, so the real states at the Fermi level may be quite different.", "r²SCAN can give a metal moments that are too large, or that the real one lacks, and can choose the wrong order."], "caution": "The crystal's structure or ground state is in some doubt; see the notes after the results.", "structure": {"cell": {"a": 4.65}, "sites": [["Pu", "1a", 0, 0, 0], ["In", "3c", 0, 0.5, 0.5]], "relaxed_in": "r²SCAN", "starting_structure": "a measured one from the Crystallography Open Database"}, "values": {"mean_charges_e": {"Pu": 1.03, "In": -0.34}, "charges_of_unlike_sites_e": {"In": {"from": -0.36, "to": -0.3}}, "mean_basin_volumes_Å3": {"Pu": 23.3, "In": 25.7}}, "ground_state": {"method": "r²SCAN", "program": "our DFT code", "energy_above_hull_meV_per_atom": 0, "magnetic_order": "antiferromagnetic"}, "notes_on_the_results": {"notes": ["The remaining notes are on the crystal's structure and ground state.", "Learned potentials relaxed some other structures of this formula and put them higher, and DFT didn't calculate them, so one may still be lower.", "In its magnetic order, a distortion strains the crystal by up to 0.3%, which is averaged out in the structure that is given."]}, "run_times": {"this_property": ["Our DFT code, r²SCAN single point with Bader charges (8 atoms, 432 k-points, spin-polarised): 44 s on 4 vCPUs (AMD EPYC)."]}}